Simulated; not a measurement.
{"formula": "LaPdBi", "space_group": "F-43m", "property": "point defect", "of": {"defect": "Pd vacancy"}, "method": {"name": "r²SCAN+rVV10 supercell at one k-point, searched from several starting structures in PBEsol, corrected for its size, and set against HSE06's band edges", "program": "VASP 6.6.1, with our DFT code for the band edges and the permittivity, and pydefect 0.10.1 for the correction"}, "notes": ["Charges from +2 to −2 were calculated, in a supercell of 48 atoms whose images lie 11.9 Å apart. There, at one mean-value k-point, away from Γ, VASP relaxed ten defect structures with PBEsol, and then, with r²SCAN+rVV10, the best at each charge that the defect held. A relaxation stops, often at its first step in the second functional, once it is predicted to gain under 4 meV more in the first or 8 meV in the second, and that gain is counted. One that runs out of steps may have up to 50 meV left. The size correction (after Kumagai and Oba) uses a static permittivity of 21.", "The remaining notes are on the crystal's structure and ground state.", "The ground state's two gaps alone don't show whether spin–orbit coupling has inverted the bands.", "Without spin–orbit coupling, the gap in r²SCAN+rVV10 of a compound of Pb, Bi or Po can be far wider than the real one, as it is in PbTe and Bi₂Te₃.", "With spin–orbit coupling a gap in r²SCAN+rVV10 is usually too narrow, unless the bands are inverted, so it needn't be nearer the real one than the gap without."], "caution": "Some of these results are doubtful; see the notes after them.", "values": {"host_band_gap_eV": 0.48, "stable_charges": [0], "transition_levels": [], "formation_energy_with_fermi_level_at_valence_band_top_eV": {"0": 0.23}, "formation_energy_with_fermi_level_in_mid_gap_eV": 0.23, "growth_for_these_energies": {"favours_the_defect": "most", "chemical_potentials_from_elements_at_0_K_eV": {"Pd": -0.67}, "in_equilibrium_with": ["solid LaBi from the Materials Project"]}, "opposite_growth": {"chemical_potentials_from_elements_at_0_K_eV": {"Pd": -0.22}, "in_equilibrium_with": ["solid Pd₅Bi₂ from the Materials Project", "solid La₂Pd₉Bi from our own calculations"], "adds_to_formation_energy_eV": 0.45}}, "structure": {"cell": {"a": 6.888}, "sites": [["La", "4a", 0, 0, 0], ["Pd", "4c", 0.25, 0.25, 0.25], ["Bi", "4b", 0.5, 0.5, 0.5]], "relaxed_in": "r²SCAN+rVV10", "starting_structure": "a calculated one from the Materials Project"}, "ground_state": {"method": "r²SCAN+rVV10", "program": "our DFT code", "energy_above_hull_meV_per_atom": 0, "magnetic_order": "none"}, "notes_on_the_results": {"notes": ["Aligned by the mean electrostatic potential, HSE06's valence-band top lies 0.10 eV below r²SCAN+rVV10's, and its conduction-band bottom 0.02 eV above r²SCAN+rVV10's, whose gap is 0.36 eV with the supercell's settings. These values leave out spin–orbit coupling, which narrows the ground state's gap by 0.19 eV. Unless it is said below, a deep level stays put while those edges move, so its depth changes by that edge's shift.", "The defect is neutral at every Fermi level, with no level in the gap.", "At a charge of 0, its 4 nearest La (at first 2.98 Å away) move about 0.1 Å inwards, and its 4 nearest Bi (at first 2.98 Å away) move about 0.05 Å outwards.", "Much of the conduction-band bottom lies on La, whose 4f levels r²SCAN+rVV10 misplaces, so the defect's levels are less sure than usual."], "on_the_method": {"known_error": "This sort of defect wasn't checked systematically, but donors' levels deeper than 0.1 eV were 0.4 eV from measured ones on average, and anion vacancies' 0.6 eV; formation energies were 0.5 eV off for Schottky and Frenkel pairs, nearly all in halides, and a like calculation of neutral oxygen vacancies was 0.8 eV off."}}, "run_times": {"this_property": ["Our DFT code, r²SCAN single point, 2 runs (3 atoms): 5 s (5×5×5 k-mesh) and 5 s (8×8×8 k-mesh) on 4 vCPUs (AMD EPYC).", "Our DFT code, r²SCAN single point with band energies, 2 runs (3 atoms, 7×7×7 k-mesh): 4 s (bands at 8 k-points) and 7 s (bands at 69 k-points) on 4 vCPUs (AMD EPYC).", "Our DFT code, HSE06 single point with band energies (3 atoms, 6×6×6 k-mesh, bands at 1 k-point): 10 s on 16 vCPUs (AMD EPYC).", "Our DFT code, r²SCAN single point with band energies (3 atoms, 6×6×6 k-mesh, bands at 4 k-points): 3 s on 4 vCPUs (Intel Xeon).", "Our DFT code, r²SCAN DFPT Γ-point phonons, permittivity and Born charges with their ground state (3 atoms, 8×8×8 k-mesh, 12×12×12 k-mesh for the density and further k-points of its own for the field's response): 52 s on 4 vCPUs (Intel Xeon).", "pydefect, finite-size charge corrections, 8 runs: 2 to 3 s each on 4 vCPUs (AMD EPYC), summing to 21 s.", "Its runs, timed or not, include those on the perfect crystal, and any on an element, but not those behind its hull of competing phases."]}}